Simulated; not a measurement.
{"formula": "Sc2VCo3", "space_group": "P6_3/mmc", "property": "Bader charges", "method": {"name": "r²SCAN, with Bader's analysis of the density", "program": "our DFT code", "known_error": "In our tests on over 100 crystals, our DFT code's and VASP's mean charges of an element differed by 0.01 e in the median, and by about 0.3 e at most, in perchlorates, where our DFT code's match a calculation with all the electrons."}, "notes": ["A Bader charge is not an oxidation state: in a salt it's usually smaller, and in an alloy it also counts how the atoms share the space.", "Our own script averages the atoms' charges, and gives any maximum of the density on a bond between two like atoms of a non-metal or metalloid to those atoms.", "Electrons between the atoms, as in an electride, count as an atom's unless the density has a maximum there.", "The remaining notes are on the crystal's structure and ground state.", "r²SCAN puts the magnetic metals Cr, Fe and Co too low in energy beside many of their compounds, so one that has been made can seem unstable, most of all where that element is among its competing phases."], "caution": "The crystal's structure or ground state is in some doubt; see the notes after the results.", "values": {"mean_charges_e": {"Sc": 1.46, "V": 0.48, "Co": -1.13}, "mean_basin_volumes_Å3": {"Sc": 10.6, "V": 12.4, "Co": 16.4}}, "structure": {"cell": {"a": 5.041, "c": 7.51}, "sites": [["Sc", "4f", "1/3", "2/3", 0.0608], ["V", "2a", 0, 0, 0], ["Co", "6h", 0.8285, 0.657, 0.25]], "relaxed_in": "r²SCAN", "starting_structure": "a calculated one from the Alexandria database"}, "ground_state": {"method": "r²SCAN", "program": "our DFT code", "energy_above_hull_meV_per_atom": 57, "magnetic_order": "antiferromagnetic", "kind_of_order_is_decided_in_this_method": false}, "notes_on_the_results": {"notes": ["The remaining notes are on the crystal's structure and ground state.", "The magnetic order is undecided, since the lowest states are too close to rank with confidence. DFT often gives a metal weak moments that the real one lacks, so this one's may not be real."]}, "run_times": {"this_property": ["Our DFT code, r²SCAN single point with Bader charges (12 atoms, 700 k-points, spin-polarised): 47 s on 16 vCPUs (AMD EPYC)."]}}